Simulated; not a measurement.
{"formula": "Ba4AsPBr2", "space_group": "P2/m", "property": "Bader charges", "method": {"name": "r²SCAN+rVV10, with Bader's analysis of the density", "program": "our DFT code", "known_error": "In our tests on over 100 crystals, our DFT code's and VASP's mean charges of an element differed by 0.01 e in the median, and by about 0.3 e at most, in perchlorates, where our DFT code's match a calculation with all the electrons."}, "notes": ["A Bader charge is not an oxidation state: in a salt it's usually smaller, and in an alloy it also counts how the atoms share the space.", "Our own script averages the atoms' charges, and gives any maximum of the density on a bond between two like atoms of a non-metal or metalloid to those atoms.", "The remaining notes are on the crystal's structure and ground state.", "The gap in r²SCAN+rVV10 is typically 20 to 30% too narrow, by our tests."], "structure": {"cell": {"a": 8.172, "b": 4.717, "c": 8.235, "beta": 109.32}, "sites": [["Ba", "2m", 0.2642, 0, 0.783], ["Ba", "2n", 0.2429, 0.5, 0.2185], ["As", "1a", 0, 0, 0], ["P", "1e", 0.5, 0.5, 0], ["Br", "1f", 0, 0.5, 0.5], ["Br", "1g", 0.5, 0, 0.5]], "relaxed_in": "r²SCAN+rVV10", "starting_structure": "a calculated one from the Alexandria database"}, "values": {"mean_charges_e": {"Ba": 1.37, "As": -1.86, "P": -1.9, "Br": -0.85}, "mean_basin_volumes_Å3": {"Ba": 30.1, "As": 46.6, "P": 44.2, "Br": 44.2}}, "ground_state": {"method": "r²SCAN+rVV10", "program": "our DFT code", "energy_above_hull_meV_per_atom": 1, "magnetic_order": "none"}, "run_times": {"this_property": ["Our DFT code, r²SCAN+rVV10 single point with Bader charges (8 atoms, 120 k-points): 26 s on 4 vCPUs (Intel Xeon)."]}}